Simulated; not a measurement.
{"series": "The ions of M(NtBu)(NMe2), in the gas", "what_changes": "the central atom, M", "about": "These values are gathered from the members' own records, and the series may have further members that aren't given here. A pair of members is compared in the methods that have both. The methods disagree on it if two put it in opposite orders, each by more than any stated margin, and it's otherwise too close to tell if one is within that margin. Signs are counted likewise. A percentage is null where the mean size is within the margin. Agreement between methods doesn't show that they're right.", "quantities": [{"quantity": "the vertical ionisation energy, in eV", "methods_and_checks": ["Single points in PySCF, in a triple-zeta basis with diffuse functions (quadruple zeta for CCSD(T)), on ωB97X-D3(BJ) structures, with a shared spin–orbit shift and, unless the value is vertical, zero-point energy. A member may never have been made. The check that follows covers only the members that are marked as within it. On 24 measured vertical ionisation energies of transition metals' compounds (d⁰ and d¹⁰ halides and oxides, metallocenes and two carbonyls), ωB97M-V is off by a mean of 0.22 eV (2.3%), which passes the limit of 5% that was set beforehand, as do its trends."], "members": [{"member": "Ta(NtBu)(NMe2)", "ωB97M-V": 6.22, "PBE0-D3(BJ)": 5.96, "r²SCAN-D4": 5.89, "B2GP-PLYP-D3(BJ)": 6.02}, {"member": "Mo(NtBu)(NMe2)", "note": "In the reference determinant of B2GP-PLYP-D3(BJ), Mo(NtBu)(NMe2)⁺ at the neutral's structure is a mixture of spins (⟨S²⟩ is 2.17, against 2.00 for a pure triplet), which makes B2GP-PLYP-D3(BJ) less sure. In PBE0-D3(BJ) and r²SCAN-D4, Mo(NtBu)(NMe2)⁺ at the neutral's structure slid away from the electronic state that it started in.", "ωB97M-V": 6.96, "PBE0-D3(BJ)": 6.89, "r²SCAN-D4": 6.77, "B2GP-PLYP-D3(BJ)": 7.0}, {"member": "W(NtBu)(NMe2)", "note": "In ωB97M-V, W(NtBu)(NMe2)⁺ at the neutral's structure is a mixture of spins (⟨S²⟩ is 2.17, against 2.00 for a pure triplet), and no energy is corrected for that. The doublet of W(NtBu)(NMe2) lies too close to its quartet to be sure of its spin.", "ωB97M-V": 7.0, "PBE0-D3(BJ)": 6.84, "r²SCAN-D4": 6.71, "B2GP-PLYP-D3(BJ)": 7.18}], "agreement": {"margin": 0.05, "all methods": {"on_each_member's_sign": {"agree": 3, "disagree": 0}, "on_each_pair's_order": {"agree": 2, "disagree": 1}}, "PBE0-D3(BJ) against ωB97M-V": {"on_each_member's_sign": {"agree": 3, "disagree": 0}, "on_each_pair's_order": {"agree": 2, "disagree": 0, "too_close_to_tell": 1}, "mean_difference": -0.163, "mean_absolute_difference_as_percent_of_the_mean_size": 2.4, "mean_absolute_difference_in_changes_between_members_as_percent_of_their_mean_size": 24.4}, "r²SCAN-D4 against ωB97M-V": {"on_each_member's_sign": {"agree": 3, "disagree": 0}, "on_each_pair's_order": {"agree": 2, "disagree": 0, "too_close_to_tell": 1}, "mean_difference": -0.27, "mean_absolute_difference_as_percent_of_the_mean_size": 4.0, "mean_absolute_difference_in_changes_between_members_as_percent_of_their_mean_size": 17.9}, "B2GP-PLYP-D3(BJ) against ωB97M-V": {"on_each_member's_sign": {"agree": 3, "disagree": 0}, "on_each_pair's_order": {"agree": 2, "disagree": 0, "too_close_to_tell": 1}, "mean_difference": 0.00667, "mean_absolute_difference_as_percent_of_the_mean_size": 2.1, "mean_absolute_difference_in_changes_between_members_as_percent_of_their_mean_size": 48.7}}}, {"quantity": "the adiabatic ionisation energy, in eV", "methods_and_checks": ["Single points in PySCF, in a triple-zeta basis with diffuse functions (quadruple zeta for CCSD(T)), on ωB97X-D3(BJ) structures, with a shared spin–orbit shift and, unless the value is vertical, zero-point energy. A member may never have been made. Each ion has the lowest form that any start reached. Other isomers weren't searched for, and may lie lower. The check that follows covers only the members that are marked as within it. On 23 measured adiabatic ionisation energies of transition metals' compounds (small oxides, carbonyls, Cp compounds and three monofluorides), ωB97M-V is off by a mean of 0.22 eV (2.9%), which passes the limit of 5% that was set beforehand, as do its trends."], "members": [{"member": "Ta(NtBu)(NMe2)", "ωB97M-V": 6.11, "PBE0-D3(BJ)": 5.87, "r²SCAN-D4": 5.8, "B2GP-PLYP-D3(BJ)": 5.93}, {"member": "Mo(NtBu)(NMe2)", "note": "The methods disagree on the spin of Mo(NtBu)(NMe2)⁺: the singlet is lower in B2GP-PLYP-D3(BJ), by up to 0.02 eV. The relaxed Mo(NtBu)(NMe2)⁺ is taken as the triplet in every method. In the reference determinant of B2GP-PLYP-D3(BJ), Mo(NtBu)(NMe2)⁺ is a mixture of spins (⟨S²⟩ is 2.31, against 2.00 for a pure triplet), which makes B2GP-PLYP-D3(BJ) less sure.", "ωB97M-V": 6.3, "PBE0-D3(BJ)": 6.21, "r²SCAN-D4": 6.15, "B2GP-PLYP-D3(BJ)": 6.23}, {"member": "W(NtBu)(NMe2)", "note": "The doublet of W(NtBu)(NMe2) lies too close to its quartet to be sure of its spin. The triplet of W(NtBu)(NMe2)⁺ lies too close to its singlet to be sure of its spin. Its own record has more doubts.", "ωB97M-V": 6.14, "PBE0-D3(BJ)": 6.16, "r²SCAN-D4": 6.06, "B2GP-PLYP-D3(BJ)": 5.84}], "agreement": {"margin": 0.05, "all methods": {"on_each_member's_sign": {"agree": 3, "disagree": 0}, "on_each_pair's_order": {"agree": 1, "disagree": 1, "too_close_to_tell": 1}}, "PBE0-D3(BJ) against ωB97M-V": {"on_each_member's_sign": {"agree": 3, "disagree": 0}, "on_each_pair's_order": {"agree": 1, "disagree": 0, "too_close_to_tell": 2}, "mean_difference": -0.103, "mean_absolute_difference_as_percent_of_the_mean_size": 1.9, "mean_absolute_difference_in_changes_between_members_as_percent_of_their_mean_size": 136.8}, "r²SCAN-D4 against ωB97M-V": {"on_each_member's_sign": {"agree": 3, "disagree": 0}, "on_each_pair's_order": {"agree": 2, "disagree": 0, "too_close_to_tell": 1}, "mean_difference": -0.18, "mean_absolute_difference_as_percent_of_the_mean_size": 2.9, "mean_absolute_difference_in_changes_between_members_as_percent_of_their_mean_size": 121.1}, "B2GP-PLYP-D3(BJ) against ωB97M-V": {"on_each_member's_sign": {"agree": 3, "disagree": 0}, "on_each_pair's_order": {"agree": 2, "disagree": 0, "too_close_to_tell": 1}, "mean_difference": -0.183, "mean_absolute_difference_as_percent_of_the_mean_size": 3.0, "mean_absolute_difference_in_changes_between_members_as_percent_of_their_mean_size": 121.1}}}, {"quantity": "the adiabatic electron affinity, in eV", "methods_and_checks": ["Single points in PySCF, in a triple-zeta basis with diffuse functions (quadruple zeta for CCSD(T)), on ωB97X-D3(BJ) structures, with a shared spin–orbit shift and, unless the value is vertical, zero-point energy. A member may never have been made. Each ion has the lowest form that any start reached. Other isomers weren't searched for, and may lie lower. The check that follows covers only the members that are marked as within it. On 36 measured adiabatic electron affinities of transition metals' compounds (mostly oxides and carbonyls, with only two halides), ωB97M-V is off by a mean of 0.20 eV (9.8%), which passes the limit of 12% that was set beforehand, as do its trends."], "members": [{"member": "Ta(NtBu)(NMe2)", "ωB97M-V": 0.67, "PBE0-D3(BJ)": 0.58, "r²SCAN-D4": 0.57, "B2GP-PLYP-D3(BJ)": 0.48}, {"member": "Mo(NtBu)(NMe2)", "note": "In the reference determinant of B2GP-PLYP-D3(BJ), Mo(NtBu)(NMe2)⁻ is a mixture of spins (⟨S²⟩ is 2.26, against 2.00 for a pure triplet), which makes B2GP-PLYP-D3(BJ) less sure.", "ωB97M-V": 0.88, "PBE0-D3(BJ)": 0.57, "r²SCAN-D4": 0.5, "B2GP-PLYP-D3(BJ)": 0.75}, {"member": "W(NtBu)(NMe2)", "note": "The methods disagree on the spin of W(NtBu)(NMe2)⁻: the singlet is lower in r²SCAN-D4, by up to 0.05 eV. The relaxed W(NtBu)(NMe2)⁻ is taken as the triplet in every method. The doublet of W(NtBu)(NMe2) lies too close to its quartet to be sure of its spin.", "ωB97M-V": 1.2, "PBE0-D3(BJ)": 0.89, "r²SCAN-D4": 0.79, "B2GP-PLYP-D3(BJ)": 1.1}], "agreement": {"margin": 0.05, "all methods": {"on_each_member's_sign": {"agree": 3, "disagree": 0}, "on_each_pair's_order": {"agree": 2, "disagree": 1}}, "PBE0-D3(BJ) against ωB97M-V": {"on_each_member's_sign": {"agree": 3, "disagree": 0}, "on_each_pair's_order": {"agree": 2, "disagree": 0, "too_close_to_tell": 1}, "mean_difference": -0.237, "mean_absolute_difference_as_percent_of_the_mean_size": 25.8, "mean_absolute_difference_in_changes_between_members_as_percent_of_their_mean_size": 41.5}, "r²SCAN-D4 against ωB97M-V": {"on_each_member's_sign": {"agree": 3, "disagree": 0}, "on_each_pair's_order": {"agree": 2, "disagree": 1}, "mean_difference": -0.297, "mean_absolute_difference_as_percent_of_the_mean_size": 32.4, "mean_absolute_difference_in_changes_between_members_as_percent_of_their_mean_size": 58.5}, "B2GP-PLYP-D3(BJ) against ωB97M-V": {"on_each_member's_sign": {"agree": 3, "disagree": 0}, "on_each_pair's_order": {"agree": 3, "disagree": 0}, "mean_difference": -0.14, "mean_absolute_difference_as_percent_of_the_mean_size": 15.3, "mean_absolute_difference_in_changes_between_members_as_percent_of_their_mean_size": 17.0}}}, {"quantity": "the peak of the total cross section for ionisation by electrons, in Å²", "methods_and_checks": ["The binary-encounter-Bethe (BEB) model, on PySCF's Hartree–Fock orbitals with its threshold moved to DFT's ionisation energy, or on G₀W₀'s levels from ωB97X-D3(BJ). Both have core potentials beyond Ne. On 1 measured peak cross section of a transition metal's compound, BEB on Hartree–Fock's levels is off by 0.30 Å² (2.0%), but that is too few to judge."], "members": [{"member": "Ta(NtBu)(NMe2)", "BEB on Hartree–Fock's levels": 26.0, "BEB on G₀W₀'s levels": 29.5}, {"member": "Mo(NtBu)(NMe2)", "BEB on Hartree–Fock's levels": 25.3, "BEB on G₀W₀'s levels": 29.6}, {"member": "W(NtBu)(NMe2)", "note": "The doublet of W(NtBu)(NMe2) lies too close to its quartet to be sure of its spin.", "BEB on Hartree–Fock's levels": 25.4, "BEB on G₀W₀'s levels": 29.8}], "agreement": {"BEB on G₀W₀'s levels against BEB on Hartree–Fock's levels": {"on_each_member's_sign": {"agree": 3, "disagree": 0}, "on_each_pair's_order": {"agree": 1, "disagree": 2}, "mean_difference": 4.07, "mean_absolute_difference_as_percent_of_the_mean_size": 15.9, "mean_absolute_difference_in_changes_between_members_as_percent_of_their_mean_size": 128.6}}}, {"quantity": "the mean static electronic polarisability, in Å³", "methods_and_checks": ["ωB97M-V without its VV10 term, in PySCF, with all electrons in x2c-TZVPPall and diffuse functions. The polarisability is the electronic part alone, from the dipole in small static fields. The check that follows covers only the members that are marked as within it. On 16 measured polarisabilities (of hydrides, halides, three metallocenes and OsO4), ωB97M-V is off by a mean of 0.31 Å³ (3.6%), which passes the limit of 6% that was set beforehand, as do its trends."], "members": [{"member": "Ta(NtBu)(NMe2)", "ωB97M-V": 25.3}, {"member": "Mo(NtBu)(NMe2)", "ωB97M-V": 22.5}, {"member": "W(NtBu)(NMe2)", "note": "The doublet of W(NtBu)(NMe2) lies too close to its quartet to be sure of its spin.", "ωB97M-V": 22.0}]}]}